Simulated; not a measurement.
{"formula": "Cs", "space_group": "Fm-3m", "property": "surface energy and work function", "of": {"face": "(1 0 0)", "termination": "half a plane of Cs, with Cs at 3.96 Å beneath it as cut"}, "method": {"name": "r²SCAN on a slab", "program": "dft", "known_error": "In our r²SCAN tests, work functions were 0.2 eV too low on average and up to 0.7 (37 faces of 16 crystals), and five elements' mean surface energies within 21% of measurement; compounds' are untested."}, "notes": ["The surface stress is rough: in our test on one face of a metal, it went from 0.8 to 1.9 N/m with the mesh and the thickness.", "The cut leaves half of one plane on each side, and a face that ends in a whole plane can have very different values.", "The cut breaks 15.9 Cs–Cs (5.60 Å) bonds per nm², for the two new faces together.", "The slab is bare and stoichiometric. A learned potential (PET-OMat) chose its cut and starting positions, from which r²SCAN relaxed it. A reconstruction may have been missed, and no other thickness was tried."], "caution": "Some of these results are doubtful; see the notes after them.", "structure": {"cell": {"a": 7.926}, "sites": [["Cs", "4a", 0, 0, 0]], "relaxed_in": "r²SCAN", "starting_structure": "a calculated one from the Materials Project", "slab": {"atoms": 8, "thickness_A": 15.9, "surface_cell": {"a": 5.6, "b": 11.21, "gamma": 90.0}}}, "values": {"surface_energy_J_per_m2": 0.096, "work_function_eV": 1.91, "tensile_surface_stress_averaged_over_directions_N_per_m": 0.0, "outer_atoms_move_out_from_slab_middle_A": {"Cs": -0.12}}, "measured": ["Measured on Cs (Im-3m): work function 1.96 eV.", "Measured on Cs (Im-3m): work function 1.9 eV (approximate value).", "Measured on Cs (A2 (bcc), Im-3m): work function 1.87 eV (thermionic)."], "ground_state": {"method": "r²SCAN", "program": "dft", "energy_above_hull_meV_per_atom": 0, "magnetic_order": "none"}, "notes_on_the_results": {"notes": ["Those differ slightly, which adds to the error of any difference between the runs, and can by itself fail a check.", "The surface energy is so low that long-range dispersion forces, which r²SCAN lacks, may add much to it.", "The atoms of so soft a crystal can stay where the learned potential left them, with forces under the limit, so the outer atoms' moves are unsure.", "Another cut of this face gives 0.071 J/m²."]}, "run_times": {"this_property": ["The learned potential PET-OMat, first guess at the structure, which DFT may not use (1 atom): 8 s on 4 vCPUs (AMD EPYC).", "The learned potential PET-OMat, screening and relaxations of candidate slabs, 3 runs (at most 112 atoms): from 12 s (1 face) to 30 s (7 faces) on 16 vCPUs (AMD EPYC), summing to 60 s.", "r²SCAN relaxation in a fixed cell, 2 runs (49 k-points, cell with vacuum): 9 s (3 atoms, 2 steps) and 17 s (4 atoms, 4 steps) on 4 vCPUs (AMD EPYC).", "r²SCAN relaxation in a fixed cell, 4 runs (cell with vacuum): from 14 s (6 atoms, 35 k-points, 5 steps) to 32 s (12 atoms, 21 k-points, 5 steps) on 16 vCPUs (AMD EPYC), summing to 96 s.", "r²SCAN single point (3 atoms, 100 k-points, cell with vacuum): 6 s on 4 vCPUs (AMD EPYC).", "r²SCAN single point, 9 runs: from 14 s (1 atom, 1,500 k-points) to 39 s (8 atoms, 50 k-points, cell with vacuum) on 4 vCPUs (AMD EPYC), summing to 4.0 min.", "r²SCAN single point, 2 runs (cell with vacuum): 12 s (6 atoms, 60 k-points) and 27 s (12 atoms, 40 k-points) on 16 vCPUs (AMD EPYC).", "Together these used 71 vCPU-minutes.", "These runs were for 6 cuts of its faces together."]}}